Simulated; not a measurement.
{"formula": "Ca2Au3Sn", "space_group": "Pmm2", "property": "electric field gradients and quadrupole couplings", "method": {"name": "r²SCAN", "program": "dft", "known_error": "These runs use's own PAW data, which differ from the ground state's."}, "notes": ["The gradients are for atoms at rest. Vzz is the tensor's principal value of largest size. A coupling is the size of eQVzz/h, for the isotope's tabulated quadrupole moment Q (Stone, IAEA, INDC(NDS)-0833, 2021). A site's number counts its element's sites in the structure's order.", "Spin–orbit coupling is left out, which can move the gradients at and beside Au and Sn. In our tests it moved some heavy elements' by next to nothing, and Bi's in Bi₂Se₃ by over half."], "caution": "Some of these results are doubtful; see the notes after them.", "structure": {"cell": {"a": 3.58, "b": 4.762, "c": 8.194}, "sites": [["Ca", "1a", 0, 0, 0], ["Ca", "1b", 0, 0.5, 0.4515], ["Au", "1c", 0.5, 0, 0.3123], ["Au", "1c", 0.5, 0, 0.6493], ["Au", "1d", 0.5, 0.5, 0.1353], ["Sn", "1d", 0.5, 0.5, 0.8003]], "relaxed_in": "r²SCAN", "starting_structure": "a guess, made by putting other elements into a known structure and scaling its cell"}, "values": {"sites": {"Ca1": {"Vzz_1e21_V_per_m2": 0.12, "asymmetry": 0.53, "isotope": "43Ca", "quadrupole_coupling_size_MHz": 0.122, "highest_NQR_line_MHz": 0.025}, "Ca2": {"Vzz_1e21_V_per_m2": -0.42, "asymmetry": 0.71, "isotope": "43Ca", "quadrupole_coupling_size_MHz": 0.414, "highest_NQR_line_MHz": 0.084}, "Au1": {"Vzz_1e21_V_per_m2": 32.0, "asymmetry": 0.15, "Vzz_axis": "along a", "isotope": "197Au", "quadrupole_coupling_size_MHz": 423, "highest_NQR_line_MHz": 212}, "Au2": {"Vzz_1e21_V_per_m2": 35.5, "asymmetry": 0.56, "Vzz_axis": "along a", "isotope": "197Au", "quadrupole_coupling_size_MHz": 470, "highest_NQR_line_MHz": 247}, "Au3": {"Vzz_1e21_V_per_m2": 31.8, "asymmetry": 0.38, "Vzz_axis": "along a", "isotope": "197Au", "quadrupole_coupling_size_MHz": 420, "highest_NQR_line_MHz": 215}, "Sn": {"Vzz_1e21_V_per_m2": 20.9, "asymmetry": 0.26}}}, "ground_state": {"method": "r²SCAN", "program": "dft", "energy_above_hull_meV_per_atom": 29, "magnetic_order": "none"}, "notes_on_the_results": {"notes": ["By Löwdin's projections in the DFT code, Au1's d orbitals hold 9.73 electrons, and dxy + dx²−y² − (dxz + dyz)/2 − dz² is −0.03, with z along the axis of Vzz; Au2's d orbitals hold 9.70 electrons, and dxy + dx²−y² − (dxz + dyz)/2 − dz² is −0.07, with z along the axis of Vzz; Au3's d orbitals hold 9.70 electrons, and dxy + dx²−y² − (dxz + dyz)/2 − dz² is −0.04, with z along the axis of Vzz. These counts move charge from anions to cations, so they compare only between sites with like neighbours, and to about 0.03 electron. A positive imbalance makes Vzz more positive, but uneven p orbitals, which aren't counted, often outweigh it.", "The gradient at Au1, Au2 and Au3 is less sure than the known error says. Those of linear gold(I) were 11 to 38% too small, and those of square-planar gold(III) up to 1.9 mm/s off, most of all where the measured one is near zero.", "At Ca1, Ca2 and Sn, a coarser mesh of k-points may change the gradient by up to a quarter, or by 0.04 × 10²¹ V/m² where it is small."]}, "run_times": {"this_property": ["r²SCAN single point with electric field gradients (6 atoms, 2,688 k-points): 4.0 min on 4 vCPUs (Intel Xeon).", "r²SCAN single point with electric field gradients on a coarser k-mesh as a check (6 atoms, 1,300 k-points): 48 s on 4 vCPUs (Intel Xeon).", "r²SCAN single point (6 atoms, 630 k-points): 43 s on 4 vCPUs (AMD EPYC).", "Together these used 22 vCPU-minutes."]}}